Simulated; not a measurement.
{"formula": "ScZr2Ru", "space_group": "P4mm", "property": "Bader charges", "method": {"name": "r²SCAN, with Bader's analysis of the density", "program": "our DFT code", "known_error": "In our tests on over 100 crystals, our DFT code's and VASP's mean charges of an element differed by 0.01 e in the median, and by about 0.3 e at most, in perchlorates, where our DFT code's match a calculation with all the electrons."}, "notes": ["Sites are numbered by element in the order of the structure's list, and are given only where an element's atoms differ by 0.05 e or more.", "A Bader charge is not an oxidation state: in a salt it's usually smaller, and in an alloy it also counts how the atoms share the space.", "Our own script averages the atoms' charges, and gives any maximum of the density on a bond between two like atoms of a non-metal or metalloid to those atoms.", "Electrons between the atoms, as in an electride, count as an atom's unless the density has a maximum there."], "structure": {"cell": {"a": 3.256, "c": 7.707}, "sites": [["Sc", "1a", 0, 0, 0], ["Zr", "1a", 0, 0, 0.4071], ["Zr", "1b", 0.5, 0.5, 0.6828], ["Ru", "1b", 0.5, 0.5, 0.2006]], "relaxed_in": "r²SCAN", "starting_structure": "a calculated one from the Alexandria database"}, "values": {"mean_charges_e": {"Sc": 1.37, "Zr": 0.33, "Ru": -2.02}, "charges_of_unlike_sites_e": {"Zr1": 0.99, "Zr2": -0.34}, "mean_basin_volumes_Å3": {"Sc": 12.4, "Zr": 21.8, "Ru": 25.8}}, "ground_state": {"method": "r²SCAN", "program": "our DFT code", "energy_above_hull_meV_per_atom": 45, "magnetic_order": "none"}, "run_times": {"this_property": ["Our DFT code, r²SCAN single point with Bader charges (4 atoms, 2,400 k-points): 12 s on 4 vCPUs (AMD EPYC)."]}}